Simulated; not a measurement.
{"formula": "FeSn", "space_group": "P6/mmm", "property": "magnetic moments under pressure", "method": {"name": "r²SCAN, from cells of slightly less and more volume with the shape and atoms relaxed, at 0 K", "program": "dft", "known_error": "In our tests of r²SCAN on three strongly magnetic metals, the net moment's fall with pressure was within 12% of the measured one in two of them, but three times too small in YFe₂, and in 29 crystals whose d ln m/d ln V was 1 or more, another meta-GGA found no magnetic order in half, and typically differed by a factor of two in the rest."}, "notes": ["The values leave out spin–orbit coupling.", "The remaining notes are on the crystal's structure and ground state.", "r²SCAN puts the magnetic metals Cr, Fe and Co too low in energy beside many of their compounds, so one that has been made can seem unstable, most of all where that element is among its competing phases. r²SCAN puts grey tin, the reference for Sn, about 0.1 eV per atom too far below white tin, the metal (against the real difference in Mehl et al., arXiv:2010.07168). So a metal's formation energy can be about 0.1 eV too high for each Sn atom, as our fit to measured intermetallics also finds, with a wide scatter. That changes its energy above the hull only where elemental Sn is a competing phase.", "r²SCAN can give a metal moments that are too large, or that the real one lacks, and can choose the wrong order."], "values": {"log_moment_slope_with_log_volume": 0.87, "hydrostatic_bulk_modulus_GPa": 93.3}, "structure": {"cell": {"a": 5.31, "c": 4.515}, "sites": [["Fe", "3f", 0.5, 0, 0], ["Sn", "1a", 0, 0, 0], ["Sn", "2d", "1/3", "2/3", 0.5]], "relaxed_in": "r²SCAN", "starting_structure": "a measured one from the Crystallography Open Database"}, "ground_state": {"method": "r²SCAN", "program": "dft", "energy_above_hull_meV_per_atom": 69, "magnetic_order": "ferromagnetic"}, "notes_on_the_results": {"notes": ["With 2% less and more volume (steps of 0.02 in ln V), and the shape and atoms relaxed, in the same magnetic order, the pressure changes by +1.98 and −1.75 GPa, which is a bulk modulus of 93.3 GPa. Each 1% of volume changes a by 0.30% and c by 0.39%.", "The integral of the spin density's size, which is 1.44 μB per atom, changes by −1.77% when squeezed and by +1.71% when stretched, so d ln m/d ln V is 0.87. The net moment changes by −0.038 and +0.038 μB per formula unit."]}, "run_times": {"this_property": ["r²SCAN relaxation in a fixed cell, 5 runs (6 atoms, 1,100 k-points, spin-polarised, 1 step): 12 to 41 s each on 16 vCPUs, summing to 2.1 min."]}}